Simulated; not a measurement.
{"series": "recombinative desorption, as the crystal changes (reaction: Br* + H* → HBr(g); face: (111); cover of the other sites: H; site: two neighbouring top atoms)", "what_changes": "the crystal", "about": "These values are gathered from the members' own records, and the series may have further members that aren't given here. A pair of members is compared in the methods that have both. The methods disagree on it if two put it in opposite orders, each by more than any stated margin, and it's otherwise too close to tell if one is within that margin. Signs are counted likewise. A percentage is null where the mean size is within the margin. Agreement between methods doesn't show that they're right.", "quantities": [{"quantity": "the reaction energy, in eV", "methods_and_checks": ["Plane-wave PAW DFT on slabs in VASP 6.6.1, with no zero-point terms. A learned potential proposed the structures, r²SCAN+rVV10 converged them, and any other method is a single point on those. This sort of step missed our check against measurements. Against 6 measured barriers to the desorption of H₂ from Si, Ge and diamond, and of HCl and HBr from Ge, with zero-point terms added and the lowest of our mechanisms for each, r²SCAN+rVV10 was off by 0.33 eV on average (15% of their mean size), and too high in 4. On the same structures the error was 0.34 eV (15%) in HSE06-D3(BJ), 0.43 eV (19%) in rev-vdW-DF2, 0.49 eV (21%) in RPBE. Of 8 differences over 0.3 eV between those cases, r²SCAN+rVV10 had the right sign in 8, and was off by 0.63 eV (39%) on average. Most of the references rest on desorption peaks with an assumed prefactor, and are uncertain by about 15%. The largest misses, on diamond, are each for one mechanism. These checks, and any counts of repeated searches, are from calculations in our DFT code, another code. On our DFT code's structures for 81 cases, VASP's barriers and energies differed from that code's by a mean 0.016 eV in r²SCAN+rVV10 (1.4% of their mean size), by 0.009 eV or less in HSE06-D3(BJ) and RPBE (under 1%), and by 0.031 eV in rev-vdW-DF2 (3%). In the 38 quickest of 64 cases that were repeated whole, r²SCAN+rVV10's values differed by a median 0.013 eV (1%). But three of those searches ended with another path or site, and had values up to fourfold, or 1.5 eV, apart. RPBE has no dispersion term, so can put a state that dispersion binds, as it does a large adsorbed molecule, far too high. The methods' agreement is therefore also counted without it."], "members": [{"member": "Si, at two neighbouring top atoms (Si–Br and Si–H)", "r²SCAN+rVV10": 3.29, "HSE06-D3(BJ)": 3.31, "rev-vdW-DF2": 3.28, "RPBE": 2.81}, {"member": "diamond, at two neighbouring top atoms (C–Br and C–H)", "note": "Its own record lists a doubt.", "r²SCAN+rVV10": 3.58, "HSE06-D3(BJ)": 3.8, "rev-vdW-DF2": 3.8, "RPBE": 2.91}], "agreement": {"margin": 0.03, "all methods but RPBE": {"on_each_member's_sign": {"agree": 2, "disagree": 0}, "on_each_pair's_order": {"agree": 1, "disagree": 0}}, "all methods": {"on_each_member's_sign": {"agree": 2, "disagree": 0}, "on_each_pair's_order": {"agree": 1, "disagree": 0}}, "HSE06-D3(BJ) against r²SCAN+rVV10": {"on_each_member's_sign": {"agree": 2, "disagree": 0}, "on_each_pair's_order": {"agree": 1, "disagree": 0}, "mean_difference": 0.12, "mean_absolute_difference_as_percent_of_the_mean_size": 3.5, "mean_absolute_difference_in_changes_between_members_as_percent_of_their_mean_size": 69.0}, "rev-vdW-DF2 against r²SCAN+rVV10": {"on_each_member's_sign": {"agree": 2, "disagree": 0}, "on_each_pair's_order": {"agree": 1, "disagree": 0}, "mean_difference": 0.105, "mean_absolute_difference_as_percent_of_the_mean_size": 3.3, "mean_absolute_difference_in_changes_between_members_as_percent_of_their_mean_size": 79.3}, "RPBE against r²SCAN+rVV10": {"on_each_member's_sign": {"agree": 2, "disagree": 0}, "on_each_pair's_order": {"agree": 1, "disagree": 0}, "mean_difference": -0.575, "mean_absolute_difference_as_percent_of_the_mean_size": 16.7, "mean_absolute_difference_in_changes_between_members_as_percent_of_their_mean_size": 65.5}}}]}